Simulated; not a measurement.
{"formula": "Y2SnGe", "space_group": "P2_1/m", "property": "optical response and colour of a metal", "method": {"name": "r²SCAN", "program": "dft", "known_error": "In our tests on 21 metals, its reflectance near 633 nm missed the measured one by 4 percentage points in the median, but by 19 to 28 in copper, TiN and AuAl₂, and in an earlier test by 38 in VN."}, "notes": ["The spectrum is that of independent particles, without local fields or spin–orbit coupling. The free electrons' damping isn't calculated, but taken as 0.1 eV. The transitions between bands are smeared by 0.1 eV, and their lifetimes, which would smooth peaks and dips, are left out.", "A reflectance is a flat surface's at normal incidence, and the colour is that of its mirror reflection in daylight. They and ε are means over polarisations. The film is free-standing and has that mean ε, and the sunlight is AM1.5G. The sphere is far smaller than the wavelength, and a value for a range is a mean over photon energy. The dip is the lowest clear local minimum from 390 to 750 nm, and its place is only rough.", "The lowest plasmon is taken as the first energy at which ε₁ rises through zero with an ε₂ under 2, or under 5 if that zero is sharp. The strongest peak of energy loss can lie far higher. Over 8 eV ε₁ often grazes zero, so the plasmon can be many eV wide, and another zero could have counted. Its energy hasn't been tested against measurement."], "values": {"unscreened_plasma_energy_of_free_electrons_eV": 3.57, "least_unscreened_plasma_energy_over_polarisations_eV": 1.77, "polarisation_of_plasmon_and_onset": "in the direction in which the crystal conducts best", "lowest_plasmon_eV": 14.36, "interband_onset_eV": null, "reflectance_percent": {"450 nm": 46, "550 nm": 46, "633 nm": 41, "650 nm": 40}, "permittivity_at_633_nm": {"ε1": 9.0, "ε2": 13}, "dip_in_reflectance": {"wavelength_nm": 720, "reflectance_percent": 39}, "interband_ε2": {"0.5 eV": 13, "0.75 eV": 23, "1 eV": 25, "1.25 eV": 16, "1.5 eV": 13, "2 eV": 14, "3 eV": 16, "5 eV": 9.6}, "colour_CIELAB": {"L*": 73, "a*": -2, "b*": -1, "C*": 2}, "sunlight_absorbed_by_an_opaque_piece_percent": 52, "daylight_through_a_10_nm_film_percent": 28, "width_of_hyperbolic_range_eV": 0.13, "absorption_of_a_small_sphere_in_water_um2_per_um3": {"400 to 700 nm": 12, "700 to 1350 nm": 7.7}, "mean_interband_ε2_from_800_to_2500_nm": 19}, "structure": {"cell": {"a": 5.998, "b": 4.094, "c": 8.629, "beta": 108.25}, "sites": [["Y", "2e", 0.1924, 0.25, 0.422], ["Y", "2e", 0.72, 0.25, 0.94], ["Sn", "2e", 0.6182, 0.25, 0.2926], ["Ge", "2e", 0.1115, 0.25, 0.797]], "relaxed_in": "r²SCAN", "starting_structure": "a calculated one from the Alexandria database"}, "ground_state": {"method": "r²SCAN", "program": "dft", "energy_above_hull_meV_per_atom": 16, "magnetic_order": "none"}, "notes_on_the_results": {"notes": ["The free electrons' plasma energy is 3.57 eV (5.3 along b, 2.7 at 18° from a and 1.8 at 36° from c). The plasmon is given for light polarised in the direction in which the crystal conducts best. That polarisation's ε₁ first rises through zero at 1.28 eV, but with an ε₂ of 12 that is too damped to count as a plasmon. The lowest zero that is sharp, or has little loss, is the plasmon at 14.36 eV.", "Up to 8 eV, the mean ε₂ of the transitions between bands has local peaks of 26 at 0.9 eV and 17 at 2.2 eV. For light polarised in the direction in which the crystal conducts best, the ε₂ of the transitions between bands is already over 1 at 0.3 eV, the lowest energy that is looked at, so no onset is given. A clear window, in which it stays under 1 just above the plasmon, is looked for only where the plasmon lies under 5 eV.", "At 633 nm, depending on the polarisation, the reflectance runs from 38 to 45%, a contrast of 7 points.", "Between 0.5 and 5 eV, a small sphere of it in water absorbs with its most prominent peak at 1.56 eV, where its cross-section for each volume is 9.7 μm² per μm³ and ε is 2.8 + 13i for the polarisation that absorbs most. By 5 eV that cross-section has risen further, to 55. The sphere's plasmon needs ε₁ near −3.5 and a small ε₂.", "From 0.54 eV to 0.67 eV the crystal is hyperbolic: ε₁ is negative for one polarisation and positive for another, and in both larger in size than ε₂. The loss matters least at 0.60 eV, where ε is −61 + 18i along b and 20 + 19i at 41° from c. Its lower end is set by the positive ε₁, and just beyond it ε is 17 + 18i at 53° from c. Its upper end is set by the positive ε₁, and just beyond it ε is 20 + 20i at 42° from c."]}, "run_times": {"this_property": ["r²SCAN single point with independent-particle optics (8 atoms, 288 k-points, 144-point k-mesh for the optics, 128 bands, k·p interpolation between the k-points): 98 s on 4 vCPUs (AMD EPYC)."]}}